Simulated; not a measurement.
{"property": "hyperfine couplings of a paramagnetic defect, as ESR and ENDOR would see them", "host": "4H-SiC", "formula": "SiC", "defect": "Mg on a site of Si next to an interstitial C", "symbol": "Mg_Si–C_i", "charge": -1, "spin_S": "1/2", "lies_on": "the quasi-cubic site of Si", "method": "Every coupling is calculated by DFT, and not measured, in the plane-wave PAW program VASP 6.6.1 (a patched build), with the tensors as in Szász, Hornos, Marsman and Gali (Phys. Rev. B 88, 075202). Each is under its method's name: the screened hybrid HSE06; DD-PBE0, an unscreened hybrid with a share of 1/ε∞ = 0.151 of exact exchange (with ε∞ from r²SCAN in our DFT code); the meta-GGA r²SCAN; or the GGA PBEsol. With less exact exchange a trapped carrier tends to spread further. The cell has 160 sites, on r²SCAN's lattice from our DFT code, with the Γ point alone, a cutoff of 405 eV and the PAW files C, Mg_pv and Si_GW. The starting structure and the spin came from an earlier search over sites, shapes and spins, in r²SCAN and HSE06 in our DFT code. HSE06 relaxed it at that spin, aiming at forces under 0.05 eV/Å. Each method was then made self-consistent at that one structure and spin, from HSE06's orbitals. To show the one k-point's error, which is probably smaller in the hybrids, PBEsol was also run on a 2×2×2 Monkhorst–Pack mesh. The contact term includes VASP's perturbative term for the core's polarisation at C, which VASP finds with a GGA's potential in every method. It leaves out the frozen core's polarisation at Mg and Si. The calculation is scalar-relativistic, with no spin–orbit coupling, and so has no g shift and no orbital term. It has no vibrations either. Nuclear spins, moments and abundances are from EasySpin's table, after Stone (IAEA INDC(NDS)-0658 and 0650).", "lab_check": "For nuclei other than transition-metal guests' own, the method passed its check against 73 measured couplings of 45 centres: HSE06's median error in a coupling's size was 7%, with 65 within 30%. DD-PBE0's was 7%, r²SCAN's 10% and PBEsol's 19%. HSE06's median error in 16 measured quadrupole couplings' sizes was 8%, and 58 of 71 centres had the point group of their source's model. Signs weren't checked, and many of the measured values were read from abstracts or from others' tables. Another 8 measured centres have no finished calculation.", "known_error": "In tests in HSE06 on a few centres, the largest coupling of the atom with the most spin changed by up to 7% in a cell twice as large (5 centres, in SiC, AlN, Si₃N₄ and HfO₂), by up to 3% with a higher cutoff and finer grids (9 centres), and by under 1% when relaxed further (10). In the first two of those tests, weaker couplings changed by up to 11% and 6%. All of those were at the Γ point. For five more centres in smaller cells of InGaZnO₄, In₂O₃ and ZnO, three of them at a mean-value point, the higher cutoff and finer grids changed none by over 4%. In narrower gaps the spin reaches further, and the errors are larger: for Se⁺ in Si, in PBEsol, 512 sites on a mesh changed the nearest Si's coupling by about 20%, and a weaker one by over a factor of two. Each PAW file was tested on a few small radicals or free ions, against all-electron X2C in PySCF in the same functional, with the coupling's operator by our own code. Each isotope below has VASP's error in a for the worst test with s-like spin, and for the worst with pure p or d spin, whose a comes from polarisation alone, where there was such a test. Those errors are percentages of the all-electron HSE06 value, and a positive one lies on the side away from zero. With p or d spin, much of r²SCAN's and PBEsol's difference from HSE06 in a is this error in the core's treatment, so b and the atoms' spins compare the functionals more fairly. The field gradients weren't tested in that way. Quadrupole couplings of B, Zn, Ga, Ge and In may be somewhat off. Searching 61 defects again, with three times the random moves, found a lower state at 7 of their 183 stable charges (4%).", "definitions": "Couplings are for H = S·A·I, with the state's whole spin S, and include the sign of the isotope's magnetic moment. The isotropic part a is the contact term. The axial part b is half of the dipolar principal value of largest size, so an axial tensor has a + 2b along its axis and a − b across it. At g = 2, 28.0 MHz splits a line by 1 mT. Vzz is the electric field gradient's principal value of largest size, and η is |Vxx − Vyy|/|Vzz|. In the methods other than HSE06, b and Vzz are from the principal values whose axes lie nearest to HSE06's. An atom's spin is the net spin, in electrons, of all the space that is nearer to it than to any other atom, so a vacancy's is shared among its neighbours. The parts by angular momentum are those within its PAW sphere, which misses much of a diffuse orbital and can take in some of a neighbour's. Places are in Å from the defect's middle. They and the axes are in the Cartesian frame of the primitive cell below. A small v is a vacancy.", "structure_in_HSE06": {"in_words": "One Mg lies on a 4-fold site of Si, with 5 C at 2.05 to 2.22 Å. One C lies 0.67 Å from a 4-fold site of C, with 1 C at 1.27 Å, 2 Si at 1.79 to 1.95 Å and 1 Mg at 2.22 Å. Those two atoms are 2.22 Å apart. Of the host's other atoms, these have drawn apart: Si–C from 1.88 to 2.80 Å.", "atoms_as_element_x_y_z_spin": ["C 0.64 -0.64 -0.29 0.28", "Mg 0.00 1.29 0.58 0.00", "C -0.64 -0.65 -0.29 0.28", "Si 1.84 -1.62 0.60 0.05", "Si 0.00 -0.63 -2.14 0.05", "C -1.74 2.08 -0.17 0.01", "C 0.00 1.08 2.62 0.00", "C 1.75 2.08 -0.17 0.01", "C 3.26 -0.68 -0.08 0.00"]}, "spin_on_all_atoms_by_element": {"HSE06": {"C": 0.77, "Mg": 0.0, "Si": 0.23}, "DD-PBE0": {"C": 0.76, "Mg": 0.0, "Si": 0.24}, "r²SCAN": {"C": 0.76, "Mg": 0.0, "Si": 0.24}, "PBEsol": {"C": 0.73, "Mg": 0.0, "Si": 0.26}, "PBEsol on the mesh": {"C": 0.74, "Mg": 0.0, "Si": 0.26}}, "isotopes": {"¹³C": {"I": "1/2", "γ/2π_MHz/T": 10.708, "natural_abundance_percent": 1.07, "tests_on_radicals": {"with s-like spin": {"all_electron_a_in_HSE06_MHz": 288, "VASP's_error_percent": {"HSE06": 1, "r²SCAN": 9, "PBEsol": 5}}, "with pure p spin": {"all_electron_a_in_HSE06_MHz": 83.2, "VASP's_error_percent": {"HSE06": 5, "r²SCAN": 40, "PBEsol": 19}}, "VASP's_error_in_b_in_HSE06_percent": 3}}, "²⁵Mg": {"I": "5/2", "γ/2π_MHz/T": -2.608, "Q_barn": 0.199, "natural_abundance_percent": 10.0, "tests_on_radicals": {"with s-like spin": {"all_electron_a_in_HSE06_MHz": -177, "VASP's_error_percent": {"HSE06": 0, "r²SCAN": -6, "PBEsol": 0}}, "VASP's_error_in_b_in_HSE06_percent": 1}}, "²⁹Si": {"I": "1/2", "γ/2π_MHz/T": -8.465, "natural_abundance_percent": 4.6832, "tests_on_radicals": {"with s-like spin": {"all_electron_a_in_HSE06_MHz": -416, "VASP's_error_percent": {"HSE06": 1, "r²SCAN": -5, "PBEsol": 2}}, "with pure p spin": {"all_electron_a_in_HSE06_MHz": -145, "VASP's_error_percent": {"HSE06": 3, "r²SCAN": -15, "PBEsol": 8}}, "VASP's_error_in_b_in_HSE06_percent": -1}}}, "about_the_shells": "No symmetry was imposed on the runs. The approximate point group has those of the crystal's operations that keep the nearby atoms within 0.07 Å (0.2 Å in a flexible network, if its bonds match), and the main spins and their couplings within 15%, in HSE06 or on a mesh if one was run. Spins and tensors are averaged over it, since the supercell and its k-point often have less symmetry than the defect. Where they split like nuclei by more than that, the group found is too low. A shell is the nuclei of one element that lie about as far from the defect's middle and whose principal values match within about 5% of the largest, by symmetry or by chance. Its values are their mean, and its place, neighbours and axis are those of one of them. Only the defect's own atoms, those with the most spin and the most strongly coupled are given, and none that lies nearly as close to the defect's image in the next cell. The values are for one frozen structure, whose spin can be gathered on fewer atoms than ESR finds. A real centre that hops or tunnels between like distortions shows their average, and one on another of the host's sites may differ.", "approximate_point_group": "Cs", "shells": [{"nucleus": "¹³C", "count": 2, "role": "the defect's own and the one with the most spin in HSE06", "place_Å": "0.64 -0.64 -0.29", "neighbours": "1 C at 1.27 Å, 2 Si at 1.79 to 1.95 Å and 1 Mg at 2.22 Å", "spin_on_each_atom": {"HSE06": 0.283, "DD-PBE0": 0.274, "r²SCAN": 0.275, "PBEsol": 0.252, "PBEsol on the mesh": 0.251}, "spin_in_its_sphere_in_HSE06": {"s": 0.015, "p": 0.139}, "isotropic_a_MHz": {"HSE06": 86.2, "DD-PBE0": 82.1, "r²SCAN": 96.0, "PBEsol": 75.5, "PBEsol on the mesh": 73.2}, "core's_part_of_a_in_HSE06_MHz": -28.0, "axial_b_MHz": {"HSE06": 28.0, "DD-PBE0": 27.0, "r²SCAN": 27.8, "PBEsol": 23.9, "PBEsol on the mesh": 23.9}, "principal_values_in_HSE06_MHz": [142, 58.8, 57.7], "axis_of_b_in_HSE06": "-0.12 -0.50 0.86"}, {"nucleus": "²⁵Mg", "count": 1, "role": "the defect's own", "place_Å": "0.00 1.29 0.58", "from_the_nearest_atom_with_the_most_spin_Å": 2.22, "neighbours": "5 C at 2.05 to 2.22 Å", "spin_on_each_atom": {"HSE06": 0.001, "DD-PBE0": 0.001, "r²SCAN": 0.0, "PBEsol": 0.002, "PBEsol on the mesh": 0.002}, "isotropic_a_MHz": {"HSE06": 0.91, "DD-PBE0": 0.86, "r²SCAN": 0.76, "PBEsol": 0.67, "PBEsol on the mesh": 0.7}, "axial_b_MHz": {"HSE06": 0.1, "DD-PBE0": 0.1, "r²SCAN": 0.08, "PBEsol": 0.11, "PBEsol on the mesh": 0.12}, "principal_values_in_HSE06_MHz": [1.11, 0.86, 0.77], "axis_of_b_in_HSE06": "0.00 -0.65 0.76", "quadrupole_coupling_eQVzz/h_MHz": {"HSE06": 17.1, "DD-PBE0": 16.8, "r²SCAN": 17.0, "PBEsol": 16.1, "PBEsol on the mesh": 16.1}, "η_in_HSE06": 0.22}, {"nucleus": "²⁹Si", "count": 2, "place_Å": "-1.84 -1.63 0.60", "from_the_nearest_atom_with_the_most_spin_Å": 1.78, "neighbours": "4 C at 1.78 to 1.87 Å", "spin_on_each_atom": {"HSE06": 0.052, "DD-PBE0": 0.052, "r²SCAN": 0.053, "PBEsol": 0.049, "PBEsol on the mesh": 0.048}, "spin_in_its_sphere_in_HSE06": {"s": 0.011, "p": 0.031, "d": 0.005}, "isotropic_a_MHz": {"HSE06": -90.5, "DD-PBE0": -88.7, "r²SCAN": -94.4, "PBEsol": -84.5, "PBEsol on the mesh": -82.6}, "axial_b_MHz": {"HSE06": -11.4, "DD-PBE0": -11.0, "r²SCAN": -11.2, "PBEsol": -9.99, "PBEsol on the mesh": -9.74}, "principal_values_in_HSE06_MHz": [-113, -79.5, -78.7], "axis_of_b_in_HSE06": "0.77 0.54 -0.33"}, {"nucleus": "¹³C", "count": 2, "place_Å": "-1.56 -1.58 -2.65", "from_the_nearest_atom_with_the_most_spin_Å": 2.7, "neighbours": "4 Si at 1.88 to 1.91 Å", "spin_on_each_atom": {"HSE06": 0.048, "DD-PBE0": 0.049, "r²SCAN": 0.05, "PBEsol": 0.05, "PBEsol on the mesh": 0.051}, "spin_in_its_sphere_in_HSE06": {"s": 0.008, "p": 0.025}, "isotropic_a_MHz": {"HSE06": 52.1, "DD-PBE0": 52.5, "r²SCAN": 56.1, "PBEsol": 54.7, "PBEsol on the mesh": 54.9}, "core's_part_of_a_in_HSE06_MHz": -3.75, "axial_b_MHz": {"HSE06": 4.51, "DD-PBE0": 4.53, "r²SCAN": 4.65, "PBEsol": 4.47, "PBEsol on the mesh": 4.53}, "principal_values_in_HSE06_MHz": [61.1, 47.7, 47.4], "axis_of_b_in_HSE06": "0.55 0.54 0.64"}, {"nucleus": "²⁹Si", "count": 1, "place_Å": "0.00 -0.63 -2.14", "from_the_nearest_atom_with_the_most_spin_Å": 1.95, "neighbours": "5 C at 1.85 to 1.95 Å", "spin_on_each_atom": {"HSE06": 0.051, "DD-PBE0": 0.053, "r²SCAN": 0.049, "PBEsol": 0.057, "PBEsol on the mesh": 0.057}, "spin_in_its_sphere_in_HSE06": {"s": -0.004, "p": -0.006, "d": 0.035}, "isotropic_a_MHz": {"HSE06": 35.6, "DD-PBE0": 29.6, "r²SCAN": 32.5, "PBEsol": 14.1, "PBEsol on the mesh": 15.0}, "axial_b_MHz": {"HSE06": -2.24, "DD-PBE0": -2.22, "r²SCAN": -2.45, "PBEsol": -2.14, "PBEsol on the mesh": -2.14}, "principal_values_in_HSE06_MHz": [39.6, 36.2, 31.2], "axis_of_b_in_HSE06": "1.00 0.00 0.00"}, {"nucleus": "¹³C", "count": 2, "place_Å": "-1.57 -1.57 2.44", "from_the_nearest_atom_with_the_most_spin_Å": 3.03, "neighbours": "4 Si at 1.86 to 1.90 Å", "spin_on_each_atom": {"HSE06": 0.017, "DD-PBE0": 0.017, "r²SCAN": 0.018, "PBEsol": 0.018, "PBEsol on the mesh": 0.018}, "spin_in_its_sphere_in_HSE06": {"s": 0.002, "p": 0.008}, "isotropic_a_MHz": {"HSE06": 11.5, "DD-PBE0": 11.4, "r²SCAN": 13.1, "PBEsol": 11.1, "PBEsol on the mesh": 12.7}, "core's_part_of_a_in_HSE06_MHz": -1.49, "axial_b_MHz": {"HSE06": 1.83, "DD-PBE0": 1.85, "r²SCAN": 1.95, "PBEsol": 1.84, "PBEsol on the mesh": 1.84}, "principal_values_in_HSE06_MHz": [15.2, 9.74, 9.66], "axis_of_b_in_HSE06": "-0.39 -0.26 0.88"}, {"nucleus": "²⁹Si", "count": 2, "caution": "Some of these results are doubtful; see the notes after them.", "place_Å": "-1.57 2.00 -1.98", "from_the_nearest_atom_with_the_most_spin_Å": 3.28, "neighbours": "4 C at 1.82 to 1.91 Å", "spin_on_each_atom": {"HSE06": 0.006, "DD-PBE0": 0.006, "r²SCAN": 0.005, "PBEsol": 0.007, "PBEsol on the mesh": 0.006}, "spin_in_its_sphere_in_HSE06": {"s": 0.001, "d": 0.001}, "isotropic_a_MHz": {"HSE06": -11.2, "DD-PBE0": -11.8, "r²SCAN": -12.3, "PBEsol": -13.6, "PBEsol on the mesh": -8.57}, "axial_b_MHz": {"HSE06": -0.16, "DD-PBE0": -0.16, "r²SCAN": -0.1, "PBEsol": -0.2, "PBEsol on the mesh": -0.24}, "principal_values_in_HSE06_MHz": [-11.5, -11.2, -11.0], "axis_of_b_in_HSE06": "-0.43 0.82 -0.38", "notes_on_the_results": {"caution": ["Between the one k-point and the mesh, PBEsol differs by over a third in this shell's largest hyperfine coupling, so every method is rough there."]}}, {"nucleus": "¹³C", "count": 2, "place_Å": "-1.74 2.08 -0.17", "from_the_nearest_atom_with_the_most_spin_Å": 2.95, "neighbours": "3 Si at 1.82 Å and 1 Mg at 2.05 Å", "spin_on_each_atom": {"HSE06": 0.011, "DD-PBE0": 0.011, "r²SCAN": 0.012, "PBEsol": 0.013, "PBEsol on the mesh": 0.014}, "spin_in_its_sphere_in_HSE06": {"s": 0.001, "p": 0.005}, "isotropic_a_MHz": {"HSE06": 7.91, "DD-PBE0": 7.84, "r²SCAN": 8.67, "PBEsol": 7.74, "PBEsol on the mesh": 8.8}, "core's_part_of_a_in_HSE06_MHz": -0.85, "axial_b_MHz": {"HSE06": 1.34, "DD-PBE0": 1.38, "r²SCAN": 1.46, "PBEsol": 1.47, "PBEsol on the mesh": 1.5}, "principal_values_in_HSE06_MHz": [10.6, 6.68, 6.47], "axis_of_b_in_HSE06": "-0.55 0.78 0.30"}], "agreement_between_methods": {"about": "Each is against HSE06. The overlap is 1 − Σ|s − s′|/Σ(|s| + |s′|) over all atoms, and is 1 where their spins are the same. The counts and the mean are over the shells above that have a principal value of 5 MHz or more in HSE06, and the mean is of the changes' sizes, in the principal value whose axis lies nearest to that of HSE06's largest.", "DD-PBE0": {"overlap_of_the_atoms'_spins": 0.98, "shells_with_the_same_sign_of_a": "7 of 7", "same_strongest_shell": true, "mean_change_in_the_largest_principal_value_percent": 4}, "r²SCAN": {"overlap_of_the_atoms'_spins": 0.98, "shells_with_the_same_sign_of_a": "7 of 7", "same_strongest_shell": true, "mean_change_in_the_largest_principal_value_percent": 8}, "PBEsol": {"overlap_of_the_atoms'_spins": 0.93, "shells_with_the_same_sign_of_a": "7 of 7", "same_strongest_shell": true, "mean_change_in_the_largest_principal_value_percent": 15}}, "host_crystal": {"space_group": "P6_3mc", "primitive_cell_Å": ["3.0779 0.0000 0.0000", "-1.5390 2.6655 0.0000", "0.0000 0.0000 10.0772"], "supercell_matrix": [[0, 4, 0], [2, -1, -1], [-5, -2, 0]], "nearest_image_Å": 12.3}, "run_times": ["a rough start in PBEsol or PBEsol+U, an HSE06 relaxation, and the couplings in HSE06 and then in the three other methods, and in PBEsol on a mesh, in VASP (161 atoms): 4,333 s on 16 vCPUs (AMD EPYC)."]}